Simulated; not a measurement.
{"film": "amorphous In–Ga oxide (In:Ga = 3:1)", "defect": "an oxygen vacancy", "method": "Plane-wave PAW DFT in VASP 6.6.1, with the potentials In_d, Ga_d_GW, Zn, O and H, at 450 eV, in a periodic amorphous cell of about 72 metal atoms, made self-consistent at the one k-point (¼, ¼, ¼). Each run begins with a rough one in PBEsol, which in a charged cell gives a BRMIX warning, as it starts from neutral atoms. Every run is a single point at a structure that r²SCAN relaxed in our DFT code, in a cell that a learned potential had quenched. A defect's structure is a minimum from a search about one site. It needn't be the lowest there, nor its charge the stable one. The cell has one defect for about 100 O, and a uniform background cancels any charge. Its O are matched to the perfect film's by the least movement, which also names any vacant site, and a distance from the defect is from the nearest of that site and its H. r²SCAN and LAK are meta-GGAs, and HSE06 is a screened hybrid. A shift is a core electron's binding energy, as XPS sees it, less its element's mean in the perfect cell. An initial-state shift has no hole, and is that of the depth of r²SCAN's 1s level, for the metals too. A shift with the hole comes from the cost in total energy of taking an electron from one atom's O 1s, In 3d, Ga 2p or Zn 2p shell and out of the cell, while the valence electrons relax, without spin, and the atoms and the other core electrons are held. That cost less the 1s level's depth is set against its mean over eight O, or two atoms of that metal, drawn at random from the perfect cell, and the difference is added to the initial-state shift. A defect's cell is aligned with the perfect one on the levels of the half of the atoms that lie furthest from the defect. The atoms described are any hydroxyl's O, the nearest metal to any H on metal and, where electrons are trapped, the nearby metal or pair of metals whose spheres gain most s electrons in r²SCAN. Beside an H, those must also match the metals that hold the electrons in our DFT code. If that leaves no O or no metal, the most changed one is added, which is that within 4 Å whose 1s level the defect moves most, up or down. In, Ga and Zn count as bonded to O within 2.65, 2.35 and 2.5 Å, and to H within 2.45, 2.2 and 2.25, and H to O within 1.3.", "film's_making": "The film is modelled by 8 cubic, periodic and stoichiometric cells of 180 atoms, with no surface and no hydrogen of their own. A learned potential cooled each from a melt, at 10 K/ps from 1,900 to 700 K, at no pressure. r²SCAN relaxed the cells to zero pressure, though a cube keeps a shear stress of about 1 GPa, and aged them: it put a vacancy (neutral, and +2) or a proton at each O, or a hydride beside each metal atom, relaxed, undid that and relaxed again, and kept any form that was over 0.04 eV lower with no O–O or metal–metal bond. A wider search can still find lower ones. A sputtered or ALD film isn't made so, and its structure may differ.", "known_errors": "An initial-state shift can have the wrong sign beside a defect: in our first 450 or so defects, r²SCAN's hole added 0.4 to 1.0 eV at a hydroxyl, and took 0.3 to 1.0 eV from a metal with trapped electrons, 0.2 ± 0.1 from a hydride's metal and 0.1 ± 0.2 from an O beside a vacancy. Beside a charged defect that was alone, with no free carriers, the shifts would be roughly 0.2 eV higher for each positive charge and lower for each negative one, which can be 100% of them, and that isn't added. The few drawn atoms leave the zero of the shifts with a hole unsure by about 0.04 eV, or 8% of a shift of 0.5 eV. In five defects' cells, a cutoff of 600 eV or four k-points moved r²SCAN's shifts by at most 0.01 eV, or 2% of their mean size. Between gases, such shifts were within about 5% of those of PySCF with all electrons, though each metal had only two or three gases. No larger cell was tried, and no second code has repeated a film.", "lab_check": "Against hydroxyls' measured O 1s shifts in eight crystalline hydroxides and oxyhydroxides, r²SCAN's were 14% (0.16 eV) off on average, mostly too small, which passes our bar of 25%. LAK's and HSE06's were 12% off. In amorphous InGaZnO₄, ZnGa₂O₄ and ZnAl₂O₄, seven separations of O 1s from a metal's line, less the same in that metal's own oxide, were 92% (0.23 eV) off in r²SCAN, which misses that bar, though the sources themselves scatter by 0.1 to 0.3 eV. The shifts of metal–metal bonds in GaSe and InSe had the right sign and were 33% too small, but are too few for a test. No shift at a vacancy or a hydride was checked.", "series": "XPS shifts: oxygen vacancies in amorphous In–Ga oxide (In:Ga = 3:1)", "cell": {"name": "cell 5, site 89", "atoms_with_no_defect": "In54 Ga18 O108", "side_Å": 13.21, "film's_density_g/cm³": 6.51}, "charge": "+2", "metals_about_the_vacant_site_in_the_perfect_film": "In4", "atoms_within_4_Å_of_the_defect_or_described_below,_by_their_numbers_in_this_cell,_xyz_in_Å": "the vacant site: 0.00 0.00 0.00; O 79: 1.62 0.17 -0.49; In 10: 0.60 -1.26 -1.52; In 6: 1.18 1.35 1.24; O 99: -1.62 -0.58 -1.49; O 135: -0.60 2.20 0.60; In 35: -1.65 1.43 -1.00; In 2: -1.23 -1.20 1.96; O 85: 0.35 -2.63 -0.10; O 96: -2.71 0.18 1.15; O 168: -0.46 0.66 2.91; O 148: 0.52 -2.10 2.62; O 153: -2.16 -2.60 0.59; In 18: -2.00 1.95 2.18; O 143: -0.80 1.94 -2.86; O 136: 2.76 0.27 2.25; O 111: 2.13 2.91 -0.34; O 139: 0.21 -0.99 -3.51; In 23: 3.13 1.36 -1.44; In 47: -3.43 -1.55 -0.71", "about_this_form": ["This form is a minimum in r²SCAN, but not in HSE06. Relaxing it in HSE06 in our DFT code led to another structure, with a move of 0.7 Å. All values here, HSE06's included, are at r²SCAN's structure."], "atoms": [{"line": "O 1s of atom 111", "is": "the most changed O within 4 Å", "neighbours_(and_how_many_O_each_metal_has)": "In at 2.06 Å (5 O), In at 2.14 Å (5 O), In at 2.36 Å (6 O), In at 2.42 Å (6 O)", "from_the_defect_Å": 3.62, "in_the_perfect_film": "In at 2.08 Å (5 O), In at 2.11 Å (6 O), In at 2.12 Å (6 O)", "moved_from_there_Å": 0.6, "initial-state_shift_in_r²SCAN_eV": 0.4, "of_which_the_change_from_the_perfect_film_eV": 0.5, "shift_with_the_hole_eV": {"r²SCAN": 0.2, "LAK": 0.23, "HSE06": 0.21}}, {"line": "In 3d of atom 6", "is": "the most changed metal within 4 Å", "neighbours": "O at 2.08, 2.13, 2.17, 2.19, 2.42 and 2.44 Å; nearest metal In at 3.27 Å", "from_the_defect_Å": 2.18, "in_the_perfect_film": "O at 2.11, 2.16, 2.16, 2.19, 2.26 and 2.29 Å; nearest metal In at 3.27 Å", "moved_from_there_Å": 0.2, "initial-state_shift_in_r²SCAN_eV": 0.39, "of_which_the_change_from_the_perfect_film_eV": 0.3, "shift_with_the_hole_eV": {"r²SCAN": 0.35, "LAK": 0.37, "HSE06": 0.36}}], "other_atoms_within_4_Å": {"columns": "the atom (and its neighbours), its distance from the defect in Å, its initial-state shift in r²SCAN, and the change in that from the perfect film, in eV", "rows": ["O 79 (In3, was In3Ga) 1.70 0.03 -0.40", "In 10 (5 O) 2.07 -0.07 -0.19", "O 99 (In4) 2.28 -0.04 0.21", "O 135 (In3, was In3Ga) 2.35 0.19 -0.14", "In 35 (5 O, was 6 O) 2.40 -0.09 -0.03", "In 2 (5 O, was 6 O) 2.61 0.63 0.24", "O 85 (In3) 2.65 -0.41 0.00", "O 96 (In4) 2.95 0.30 0.01", "O 168 (In4) 3.02 0.36 -0.07", "O 148 (In4) 3.40 0.17 0.04", "O 153 (In4) 3.43 -0.14 -0.03", "In 18 (5 O) 3.55 0.23 -0.15", "O 143 (In4) 3.55 -0.18 -0.09", "O 136 (In3Ga) 3.58 0.36 0.13", "O 139 (In4) 3.65 0.37 -0.08", "In 23 (5 O) 3.70 0.19 -0.07", "In 47 (6 O) 3.83 0.08 0.15"]}, "initial-state_shifts_in_r²SCAN_of_the_cell's_107_O": {"mean_change_from_the_perfect_film_of_the_12_within_4_Å_eV": 0.01, "greatest_eV": {"here": 0.86, "at_the_same_sites_in_the_perfect_film": 0.96}, "number_over_+0.8_eV": {"here": 1, "at_the_same_sites_in_the_perfect_film": 1}}, "rough_addition_to_the_shifts_beside_the_defect_if_it_were_alone,_with_no_background_or_free_carriers,_as_a_point_charge_in_the_film's_calculated_static_permittivity_eV": 0.34, "mean_seconds_for_one_hole_on_16_vCPUs,_with_the_last_two_starting_from_r²SCAN's_orbitals": {"the start in PBEsol": 275, "r²SCAN": 454, "LAK": 666, "HSE06": 2783}, "run_times": ["r²SCAN ground state, with core levels and field gradients, in VASP, 2 runs (179 to 180 atoms): 562 to 708 s each on 16 vCPUs (AMD EPYC).", "single points with a core hole in r²SCAN, then LAK, then HSE06, in VASP, 2 runs (179 atoms): 3,565 to 4,794 s each on 16 vCPUs (AMD EPYC).", "LAK ground state, with core levels and field gradients, in VASP (179 atoms): 501 s on 16 vCPUs (Intel Xeon).", "HSE06 ground state, with core levels and field gradients, in VASP (179 atoms): 2,908 s on 16 vCPUs (Intel Xeon)."]}